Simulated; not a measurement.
{"property": "the formation energy and dipole of a step, from a vicinal face", "crystal": "fcc Pt", "terrace": "(111)", "step": "the A step (close-packed, with a square microfacet)", "vicinal_face": "(223)", "PBEsol_sizes_ang": {"terraces' width": 11.19, "step's period": 2.77, "step's height": 2.26}, "series": ["The A step (close-packed, with a square microfacet) on Pt(111), by the terraces' width", "The A step (close-packed, with a square microfacet) between (111) terraces, on the (223) faces of fcc crystals, by the crystal"], "method": "Plane-wave PAW DFT in VASP 6.6.1, in r²SCAN+rVV10, PBEsol, RPBE and LDA, with the dataset Pt (made for PBE), a cutoff of 400 eV and 0.3 eV of first-order Methfessel–Paxton smearing, from which the energies are extrapolated to none. In rVV10, b is 11.95. PBEsol relaxed the atoms, keeping their symmetry, until no force passed 0.008 eV/Å, with rough real-space projectors and 24 k-points in the whole zone. Each method's energy is a single point on that structure, stretched to the method's own bulk lattice, on 120 k-points in PBEsol and as dense a mesh in the others. Each slab's energy includes a small correction for the truncation of its Ewald sum. The runs have no spin. There is no spin–orbit, zero-point or thermal term. No reconstruction was tried, though some real faces and edges have one.", "definitions": "A vicinal face is a regular staircase of terraces and steps, each one layer high. The step's energy is the face's energy less that of its terraces, for each period or length of step, so it includes the steps' interaction at this spacing. The terraces' part is read from a straight line through the energies of relaxed flat slabs of 4 to 11 layers, whose single points have 1600 k-points, at as many Pt atoms for the area projected on the terrace. That fit, and the mean that gives the terrace's work function, weight the thicker slabs more. The dipole is the fall in the work function from the flat terrace's, times the face's area for each period of step and the vacuum's permittivity, and is positive with its positive end outward. Each slab was cut from the bulk crystal with a centre of inversion, so that its two faces are alike, and no atom is held. Lengths are in Å, and atoms are listed from the outermost in. Neighbours are those within 3.32 Å as cut. An atom's move and the mean change in its distances to them are from the slab as cut. Its d centre is the mean energy of its filled d states, relative to the Fermi level.", "known_errors": "This method missed our check against 13 measured step energies, some of which are free energies at high temperature. r²SCAN+rVV10's median error was 17% (PBEsol 11%, LDA 14%, RPBE 41%), within our mark of 20%, but only 61% of clearly different pairs came in the right order, where we asked for 80%. Its eight values on Cu, Ag, Pt and Pb were all within 20%, and two on TiN(100) within 31%. On Nb(110) it was five times the measured value, whose surface probably held oxygen. Its dipoles were 28% under the measured one on Cu(111), and 76% under on Pt(111). In PBEsol tests, steps' energies on Cu(111), Cu(100), Ru(0001), Mo(110) and Ir(111) stayed within ±1.5% in slabs 16 to 24 Å thick. Al's were up to 17% higher at 18 Å than at 24 Å with a denser k-mesh and wider smearing, and their dipoles were up to 3.5 times as large, or of the other sign. From 24 to 36 Å, four of Al's then stayed within ±3%, though their dipoles still moved by 10 to 28%. One on Ir(110) varied by ±9% from 18 to 30 Å, one on Pb(100) by ±10% from 18 to 24 Å, and one on Pb(111) by ±13% from 18 to 36 Å. On wide terraces of Cu and Ag, a k-mesh 1.7 times as dense each way moved them by 1 to 3%. Relaxing in each method moved those on Cu, Ru, Mo and TiN(100) by at most 0.5%. None of 13 steps found a lower structure when shaken in a cell twice as long.", "step_energy_meV_per_period": {"r²SCAN+rVV10": 361, "PBEsol": 378, "RPBE": 262, "LDA": 402}, "step_energy_meV_per_ang": {"r²SCAN+rVV10": 129.6, "PBEsol": 136.5, "RPBE": 92.7, "LDA": 145.6}, "agreement": "The methods agree on its sign, and their range is 40% of their mean.", "changes_in_PBEsol's_energy_per_period_in_numerical_checks": {"a slab about 13 Å thick in place of 18": "+10 meV (3%)", "a k-mesh about 1.25 times as coarse each way": "-3 meV (1%)", "the two flat slabs of the nearest thicknesses in place of the line through all": "-9 meV (2%)"}, "trial_with_spin": "In r²SCAN+rVV10, on the relaxation's k-mesh and begun with 1 μB on each transition-metal atom, the thinner slab kept no moment over 0.05 μB.", "vicinal_face's_surface_energy_J_per_m2": {"r²SCAN+rVV10": 2.166, "PBEsol": 1.993, "RPBE": 1.377, "LDA": 2.159}, "vicinal_face's_work_function_eV": {"r²SCAN+rVV10": 5.72, "PBEsol": 5.72, "RPBE": 5.45, "LDA": 5.97}, "step_dipole_debye_per_period": {"r²SCAN+rVV10": 0.087, "PBEsol": 0.084, "RPBE": 0.078, "LDA": 0.082}, "change_in_PBEsol's_dipole_on_the_thinner_slab": "-0.006 debye (8%)", "in_PBEsol": {"missing_neighbours_per_period_beyond_the_terraces'": 2.0, "estimate_from_the_terrace's_energy_and_square_roots_of_neighbour_counts_meV_per_period": 569, "fall_in_the_step's_energy_by_relaxation_meV_per_period": 220, "slab": {"face": "(223)", "atoms": {"Pt": 37}, "thickness_in_the_terrace's_layers": 7.9, "cell_ang": [[2.769, 0.0, 0.0], [0.0, 11.418, 0.0], [0.0, 0.0, 29.1]], "upper_face's_atoms_that_lack_neighbours": ["Pt at 0.00 7.83 22.91; 7 neighbours; moved by +0.00 -0.23 -0.19; bonds -2.1%; d centre -2.59 eV", "Pt at 1.38 5.54 22.56; 9 neighbours; moved by +0.00 -0.16 -0.06; bonds -0.6%; d centre -2.81 eV", "Pt at 0.00 3.26 22.14; 9 neighbours; moved by +0.00 -0.09 -0.01; bonds -0.6%; d centre -2.80 eV", "Pt at 1.38 0.96 21.73; 9 neighbours; moved by +0.00 -0.04 +0.06; bonds -0.5%; d centre -2.79 eV", "Pt at 0.00 10.07 21.38; 10 neighbours; moved by +0.00 -0.01 +0.18; bonds +0.9%; d centre -2.78 eV"]}}, "terrace's_surface_energy_J_per_m2": {"r²SCAN+rVV10": 2.025, "PBEsol": 1.837, "RPBE": 1.275, "LDA": 1.993}, "terrace's_work_function_eV": {"r²SCAN+rVV10": 5.83, "PBEsol": 5.82, "RPBE": 5.54, "LDA": 6.07}, "bulk_lattices_ang": {"r²SCAN+rVV10": {"a": 3.935}, "PBEsol": {"a": 3.917}, "RPBE": {"a": 3.991}, "LDA": {"a": 3.902}}, "run_times": ["r²SCAN+rVV10 fit of a bulk lattice, in VASP (1 atoms): 153 s on 16 vCPUs (AMD EPYC).", "PBEsol fit of a bulk lattice, in VASP (1 atoms): 38 s on 16 vCPUs (AMD EPYC).", "RPBE fit of a bulk lattice, in VASP (1 atoms): 43 s on 16 vCPUs (AMD EPYC).", "LDA fit of a bulk lattice, in VASP (1 atoms): 37 s on 16 vCPUs (AMD EPYC).", "PBEsol relaxation of a slab, in VASP (37 atoms): 1,016 s on 32 vCPUs (AMD EPYC).", "r²SCAN+rVV10 single point of a slab, in VASP (37 atoms): 1,895 s on 32 vCPUs (AMD EPYC).", "PBEsol relaxation of a slab, in VASP, 9 runs (4 to 27 atoms): 54 to 627 s each on 16 vCPUs (AMD EPYC, Intel Xeon).", "r²SCAN+rVV10 single point of a slab, in VASP, 9 runs (4 to 27 atoms): 139 to 958 s each on 16 vCPUs (AMD EPYC, Intel Xeon).", "PBEsol single point of a slab, in VASP, 3 runs (37 atoms): 492 to 912 s each on 32 vCPUs (AMD EPYC, Intel Xeon).", "PBEsol single point of a slab, in VASP, 15 runs (4 to 27 atoms): 28 to 796 s each on 16 vCPUs (AMD EPYC, Intel Xeon).", "RPBE single point of a slab, in VASP (37 atoms): 1,092 s on 32 vCPUs (AMD EPYC).", "RPBE single point of a slab, in VASP, 9 runs (4 to 11 atoms): 38 to 425 s each on 16 vCPUs (AMD EPYC, Intel Xeon).", "LDA single point of a slab, in VASP, 2 runs (37 atoms): 645 to 822 s each on 32 vCPUs (Intel Xeon).", "LDA single point of a slab, in VASP, 14 runs (4 to 11 atoms): 36 to 384 s each on 16 vCPUs (AMD EPYC, Intel Xeon)."]}